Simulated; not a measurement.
{"material": "amorphous Hf₀.₆Mg₀.₄O₁.₃₇N₀.₁₅ on 4H-SiC", "family": "amorphous insulators on GaN and silicon carbide", "design": {"channel": "4H-SiC", "host": "Hf", "guest": "Mg", "share": 0.4, "nitrogen": 0.1}, "what": "one cell of amorphous Hf₀.₆Mg₀.₄O₁.₃₇N₀.₁₅", "formula": "Hf26Mg17N6O60", "method": "Quenched from the melt with the learned potential PET-MAD, which also gave the vibrations, and relaxed with its cell in r²SCAN (our DFT code). The gap with vibrations is from one snapshot, so its difference from the gap at rest is noisy. A gap is at Γ. It passes over one filled level for every 20 anions, and up to as many empty ones that are spread over fewer than ten atoms. The optical permittivity is from r²SCAN in VASP.", "check_against_measurements": {"summary": "Barriers for holes were compared with 18 photoemission values from three groups, mostly of simple oxides on GaN. A change of insulator within one group's values was 0.63 eV off, against 1.03 eV for predicting no change, but among the metal oxides alone it was hardly better than predicting no change. Barriers for electrons failed the same check (1.6 eV off, no better than no change), and oxynitrides, the interface's own dipole and the other properties are unchecked.", "properties": {"barrier for holes": {"bar": "missed, with an error in a change of 0.63 eV, where 0.5 was allowed and predicting no change gives 1.03", "least_change_taken_as_resolved": "0.65 eV"}}, "failed": {"barrier for electrons": "an error in a change of 1.63 eV, against a bar of 0.50 and 1.60 for predicting no change"}}, "known_limit": "Against 12 measured cases on GaN and SiC, ten of this method's conduction edges were within about 0.8 eV, as often high as low. MgO's was about 3 eV too low, and that of an oxide of Al and Ti 1.5 eV too high. So a change in the barrier for electrons between insulators was no better than predicting none.", "caveats": ["By our own rule, a cell is partly crystallised if its cations' strongest Bragg peak is over half a perfect crystal's. Glassy ones have 0.15 to 0.4 of it, and some lie between.", "The hybrid's gaps of these glasses can miss those of real films by about 2 eV either way. Silica's is 9.9 eV against a measured 8.9 (Afanas'ev and Stesmans, 2000), and MgO's barriers on GaN are 2.3 eV for holes and 0.1 for electrons, against a measured 1.2 and 2.8 (Supardan and colleagues, 2019)."], "quench_ps": 13.8, "partly_crystallised": false, "density_g_cm3": 7.32, "optical_permittivity_zz": 3.839, "gap_ev": {"r2scan": 4.184, "hse06": 5.033, "dielectric_dependent_pbe0": 5.853, "dielectric_dependent_pbe0_with_vibrations": 5.643}, "cations": {"Hf": {"anions_around": 6.231, "median_bond_angstrom": 2.11}, "Mg": {"anions_around": 4.588, "median_bond_angstrom": 2.018}}, "largest_force_left_ev_angstrom": 0.037, "structure_from_learned_potential": {"lattice_angstrom": [[11.134, 0.0, 0.0], [0.0, 11.134, 0.0], [0.0, 0.0, 11.134]], "sites_fractional": [["Hf", 0.0641, 0.5614, 0.6893], ["O", 0.894, 0.6281, 0.668], ["Hf", 0.5359, 0.7867, 0.1146], ["O", 0.2314, 0.6211, 0.3778], ["O", 0.5409, 0.2457, 0.1303], ["O", 0.7568, 0.3599, 0.8813], ["O", 0.0106, 0.9768, 0.5861], ["O", 0.0258, 0.4539, 0.5361], ["O", 0.8797, 0.6919, 0.1068], ["Hf", 0.2251, 0.2929, 0.8584], ["O", 0.4957, 0.4693, 0.0635], ["O", 0.7293, 0.4145, 0.1521], ["O", 0.7571, 0.1256, 0.2968], ["O", 0.3077, 0.8492, 0.329], ["Hf", 0.0733, 0.0135, 0.9244], ["Hf", 0.2219, 0.7168, 0.2142], ["O", 0.8655, 0.9221, 0.308], ["O", 0.1227, 0.722, 0.0441], ["Hf", 0.9606, 0.7533, 0.9613], ["Hf", 0.8207, 0.2987, 0.2734], ["Mg", 0.9287, 0.3016, 0.8919], ["O", 0.604, 0.1705, 0.8593], ["O", 0.6997, 0.5672, 0.565], ["O", 0.2215, 0.4442, 0.714], ["O", 0.344, 0.2034, 0.9642], ["O", 0.8786, 0.1747, 0.7378], ["O", 0.907, 0.2216, 0.4492], ["Hf", 0.9622, 0.0472, 0.4184], ["O", 0.3323, 0.157, 0.5026], ["Mg", 0.9323, 0.761, 0.2581], ["O", 0.5557, 0.0717, 0.3842], ["O", 0.9995, 0.4124, 0.0195], ["N", 0.3545, 0.0769, 0.2561], ["O", 0.3785, 0.6761, 0.8222], ["Hf", 0.687, 0.2525, 0.0173], ["Mg", 0.7588, 0.577, 0.0605], ["Mg", 0.8488, 0.6394, 0.5001], ["O", 0.2206, 0.3757, 0.4175], ["O", 0.9775, 0.8778, 0.8217], ["O", 0.7805, 0.0243, 0.5204], ["O", 0.7887, 0.6324, 0.8867], ["Mg", 0.3964, 0.5848, 0.972], ["O", 0.1163, 0.2213, 0.634], ["Hf", 0.3888, 0.9921, 0.4246], ["Mg", 0.0927, 0.8573, 0.6941], ["O", 0.3056, 0.9091, 0.5824], ["O", 0.7351, 0.9391, 0.796], ["O", 0.1984, 0.9844, 0.0475], ["N", 0.8561, 0.2268, 0.0958], ["Mg", 0.6828, 0.1724, 0.4643], ["Hf", 0.4126, 0.8135, 0.7144], ["O", 0.4672, 0.9643, 0.0506], ["Mg", 0.3015, 0.2418, 0.3291], ["Hf", 0.0811, 0.496, 0.3605], ["Hf", 0.6127, 0.9896, 0.9121], ["O", 0.9555, 0.4152, 0.7587], ["O", 0.942, 0.93, 0.0369], ["Hf", 0.5997, 0.4093, 0.5531], ["Mg", 0.1843, 0.0552, 0.5982], ["O", 0.2183, 0.2818, 0.175], ["Hf", 0.3722, 0.3327, 0.09], ["N", 0.689, 0.0664, 0.0576], ["O", 0.3366, 0.2317, 0.7331], ["Hf", 0.7751, 0.5062, 0.748], ["Mg", 0.3972, 0.5374, 0.7022], ["N", 0.0802, 0.1982, 0.9341], ["N", 0.0207, 0.1019, 0.2253], ["O", 0.0935, 0.8362, 0.2494], ["Hf", 0.5755, 0.6967, 0.5132], ["Hf", 0.1796, 0.9985, 0.2335], ["O", 0.5827, 0.4747, 0.7288], ["O", 0.4155, 0.4222, 0.5589], ["Hf", 0.5305, 0.0714, 0.1916], ["O", 0.5316, 0.5576, 0.3963], ["O", 0.5266, 0.8674, 0.467], ["O", 0.7748, 0.3629, 0.6206], ["Hf", 0.2672, 0.3123, 0.5828], ["Hf", 0.8509, 0.042, 0.1498], ["Mg", 0.4831, 0.1473, 0.7244], ["Hf", 0.9505, 0.2945, 0.6134], ["Hf", 0.6926, 0.9283, 0.3948], ["Hf", 0.0493, 0.2567, 0.1203], ["O", 0.1407, 0.7081, 0.6219], ["O", 0.9593, 0.6269, 0.368], ["O", 0.1943, 0.98, 0.7945], ["Mg", 0.8619, 0.9998, 0.6902], ["Hf", 0.5738, 0.4708, 0.2345], ["O", 0.6701, 0.3499, 0.3788], ["O", 0.6112, 0.9016, 0.2297], ["Mg", 0.2561, 0.7531, 0.4928], ["O", 0.0495, 0.6188, 0.8628], ["N", 0.2722, 0.4413, 0.9646], ["O", 0.3743, 0.7044, 0.1086], ["O", 0.1493, 0.5463, 0.1898], ["Hf", 0.1215, 0.5345, 0.0112], ["Mg", 0.3362, 0.0216, 0.9391], ["O", 0.398, 0.6772, 0.5773], ["O", 0.1474, 0.038, 0.4138], ["O", 0.7345, 0.7615, 0.4413], ["Mg", 0.3594, 0.4994, 0.4048], ["O", 0.6089, 0.8014, 0.9563], ["O", 0.9848, 0.3714, 0.2666], ["Mg", 0.7033, 0.7677, 0.8112], ["Mg", 0.7133, 0.2427, 0.7418], ["O", 0.6239, 0.6381, 0.1696], ["O", 0.4129, 0.3868, 0.2717], ["O", 0.5918, 0.2272, 0.6069], ["O", 0.4552, 0.9778, 0.7992], ["O", 0.5824, 0.7641, 0.6866]]}, "structure_after_r2scan": {"lattice_angstrom": [[10.876, 0.394, 0.023], [0.394, 11.305, -0.001], [0.023, -0.001, 11.265]], "sites_fractional": [["Hf", 0.0495, 0.5807, 0.7038], ["O", 0.8647, 0.6434, 0.6808], ["Hf", 0.5629, 0.787, 0.1012], ["O", 0.2283, 0.6089, 0.3824], ["O", 0.5095, 0.2315, 0.1381], ["O", 0.7417, 0.3506, 0.891], ["O", 0.0181, 0.9971, 0.5926], ["O", 0.9931, 0.4723, 0.5319], ["O", 0.9476, 0.707, 0.0711], ["Hf", 0.2176, 0.2731, 0.8582], ["O", 0.4906, 0.4549, 0.0268], ["O", 0.684, 0.3925, 0.1793], ["O", 0.7794, 0.1249, 0.3164], ["O", 0.3154, 0.8219, 0.3349], ["Hf", 0.0265, 0.0659, 0.8823], ["Hf", 0.2542, 0.6919, 0.2204], ["O", 0.8714, 0.9145, 0.3], ["O", 0.2161, 0.6892, 0.0326], ["Hf", 0.0697, 0.8119, 0.9883], ["Hf", 0.8029, 0.2999, 0.2889], ["Mg", 0.9167, 0.3427, 0.9133], ["O", 0.6007, 0.1663, 0.8705], ["O", 0.6971, 0.5386, 0.5495], ["O", 0.2179, 0.4743, 0.6837], ["O", 0.3338, 0.1947, 0.9711], ["O", 0.8956, 0.142, 0.7723], ["O", 0.9345, 0.2157, 0.4662], ["Hf", 0.9615, 0.0433, 0.4167], ["O", 0.3026, 0.1432, 0.5061], ["Mg", 0.9457, 0.757, 0.2432], ["O", 0.5468, 0.057, 0.378], ["O", 0.9534, 0.4515, 0.0411], ["N", 0.3356, 0.0589, 0.2587], ["O", 0.3821, 0.6865, 0.818], ["Hf", 0.6664, 0.2592, 0.032], ["Mg", 0.8192, 0.5918, 0.0464], ["Mg", 0.8538, 0.6207, 0.5036], ["O", 0.2135, 0.3685, 0.4188], ["O", 0.0499, 0.8861, 0.8257], ["O", 0.7816, 0.0081, 0.5137], ["O", 0.7564, 0.6061, 0.8888], ["Mg", 0.3699, 0.5921, 0.9645], ["O", 0.1211, 0.2515, 0.6624], ["Hf", 0.3663, 0.9752, 0.4261], ["Mg", 0.11, 0.861, 0.6672], ["O", 0.2852, 0.8989, 0.6019], ["O", 0.7497, 0.9377, 0.7918], ["O", 0.1869, 0.9532, 0.028], ["N", 0.8415, 0.2316, 0.1109], ["Mg", 0.666, 0.151, 0.4649], ["Hf", 0.4337, 0.8095, 0.7104], ["O", 0.4669, 0.955, 0.0476], ["Mg", 0.2467, 0.2121, 0.3375], ["Hf", 0.0765, 0.4978, 0.3539], ["Hf", 0.6232, 0.9879, 0.9146], ["O", 0.9526, 0.4299, 0.7665], ["O", 0.9458, 0.9676, 0.0194], ["Hf", 0.6038, 0.3811, 0.5703], ["Mg", 0.1833, 0.0761, 0.6246], ["O", 0.2087, 0.2898, 0.1843], ["Hf", 0.3555, 0.3403, 0.0869], ["N", 0.681, 0.0671, 0.0697], ["O", 0.3553, 0.2581, 0.7315], ["Hf", 0.7499, 0.5068, 0.753], ["Mg", 0.3913, 0.5429, 0.6985], ["N", 0.0612, 0.2269, 0.9552], ["N", 0.0305, 0.107, 0.2292], ["O", 0.1101, 0.8139, 0.2026], ["Hf", 0.5761, 0.6797, 0.5026], ["Hf", 0.1753, 0.982, 0.2146], ["O", 0.567, 0.4731, 0.7276], ["O", 0.4223, 0.4167, 0.5422], ["Hf", 0.5148, 0.0611, 0.1907], ["O", 0.5196, 0.5839, 0.3628], ["O", 0.5206, 0.8641, 0.4833], ["O", 0.7775, 0.3421, 0.6507], ["Hf", 0.2722, 0.3255, 0.5864], ["Hf", 0.8485, 0.0512, 0.1524], ["Mg", 0.4867, 0.1419, 0.7372], ["Hf", 0.956, 0.3197, 0.6084], ["Hf", 0.691, 0.91, 0.3945], ["Hf", 0.0353, 0.2654, 0.1329], ["O", 0.1114, 0.7071, 0.6023], ["O", 0.9539, 0.6332, 0.3601], ["O", 0.1953, 0.0766, 0.8054], ["Mg", 0.8548, 0.001, 0.6734], ["Hf", 0.5488, 0.5202, 0.1889], ["O", 0.6679, 0.3203, 0.4131], ["O", 0.6158, 0.8905, 0.23], ["Mg", 0.2513, 0.738, 0.4946], ["O", 0.0647, 0.6467, 0.866], ["N", 0.2423, 0.4309, 0.9561], ["O", 0.4267, 0.6759, 0.1275], ["O", 0.136, 0.5526, 0.1913], ["Hf", 0.1001, 0.5437, 0.0143], ["Mg", 0.3237, 0.0196, 0.9375], ["O", 0.4019, 0.675, 0.5792], ["O", 0.1455, 0.9873, 0.3999], ["O", 0.7335, 0.7463, 0.4403], ["Mg", 0.3672, 0.49, 0.3947], ["O", 0.6406, 0.8091, 0.9496], ["O", 0.9657, 0.3765, 0.2793], ["Mg", 0.7418, 0.761, 0.7995], ["Mg", 0.7255, 0.2257, 0.7659], ["O", 0.6741, 0.6442, 0.1448], ["O", 0.3884, 0.4448, 0.2327], ["O", 0.6026, 0.2043, 0.623], ["O", 0.4612, 0.9728, 0.7999], ["O", 0.6033, 0.743, 0.6831]]}, "run_times": ["r²SCAN and HSE06 on the channel's crystal in our DFT code (8 atoms): 8 s on 16 vCPUs (Intel Xeon).", "melt, quench and vibrations of the glass with PET-MAD, 6 runs (109 atoms): 982 to 1,093 s each on 4 vCPUs (Intel Xeon).", "r²SCAN relaxation of the glass in our DFT code, 6 runs (109 atoms): 286 to 895 s each on 16 vCPUs (Intel Xeon).", "levels of the glass in our DFT code, once with HSE06 and twice with dielectric-dependent PBE0, 6 runs (109 atoms): 573 to 1,257 s each on 16 vCPUs (Intel Xeon).", "melt and quench of the insulator on the channel with PET-MAD, 10 runs (280 atoms): 1,103 to 1,906 s each on 16 vCPUs (AMD EPYC, Intel Xeon).", "r²SCAN relaxation of the stack in our DFT code, 10 runs (376 atoms): 201 to 757 s each on 16 vCPUs (Intel Xeon)."]}